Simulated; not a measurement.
{"formula": "NaBi3O4Br2", "space_group": "Amm2", "property": "refractive index and optical absorption", "method": {"name": "r²SCAN with spin–orbit coupling, by independent particles, with the shift that would give HSE06's gap without the coupling, and without excitons, local fields or phonons", "program": "dft", "known_error": "In our tests it missed 15 measured gaps of compounds of Tl, Pb or Bi by 0.4 eV on average, mostly too low, and eight refractive indices were 4% too high."}, "notes": ["Each transition is smeared by 0.1 eV, which limits how well an onset is placed.", "The remaining notes are on the crystal's structure and ground state.", "With spin–orbit coupling a gap in r²SCAN is usually too narrow, so it needn't be nearer the real one than the gap without."], "structure": {"cell": {"a": 5.561, "b": 5.571, "c": 12.694}, "sites": [["Na", "2a", 0, 0, 0], ["Bi", "2a", 0, 0, 0.3173], ["Bi", "2b", 0.5, 0, 0.4933], ["Bi", "2b", 0.5, 0, 0.818], ["O", "8f", 0.2579, 0.2414, 0.4026], ["Br", "2a", 0, 0, 0.6578], ["Br", "2b", 0.5, 0, 0.1485]], "relaxed_in": "r²SCAN", "starting_structure": "a calculated one from the Materials Project"}, "values": {"refractive_index_at_long_wavelengths": 2.26, "electronic_permittivity": 5.09, "refractive_index_at_589_nm": 2.36, "refractive_index_at_589_nm_by_polarisation": {"along a": 2.42, "along b": 2.43, "along c": 2.23}, "birefringence_at_long_wavelengths": 0.166, "birefringence_at_589_nm": 0.196, "abbe_number": 15, "onset_of_direct_absorption_at_1_per_μm_eV": 3.52, "onset_above_band_gap_eV": 0.79, "onset_of_direct_absorption_at_10_per_μm_eV": 3.77, "direct_absorption_at_589_nm_per_μm": 0, "efficiency_of_an_ideal_solar_cell_0.5_μm_thick_by_direct_absorption_percent": 0.9}, "ground_state": {"method": "r²SCAN", "program": "dft", "energy_above_hull_meV_per_atom": 0, "magnetic_order": "none"}, "notes_on_the_results": {"notes": ["Every transition is moved up by 0.73 eV, which without the coupling would make the least direct gap 3.83 eV, as in HSE06. The coupling narrows r²SCAN's least direct gap by 0.38 eV, to 2.71 eV, which the shift makes 3.44 eV. It narrows r²SCAN's band gap by 0.47 eV, and the same change turns the 3.20 eV in HSE06 into 2.73 eV.", "The polarisations' onsets lie close together: their spread, from where one reaches 1 per μm to where all do, is 0.07 eV.", "Up to 10 eV, the mean ε₂, smoothed by 0.1 eV, has peaks of 6.9 at 5.4 eV and 6.5 at 7.5 eV.", "Sunlight (AM1.5G) offers 3.7 mA/cm² above the band gap of 2.73 eV, of which a film 500 nm thick on a mirror, with no reflection at its front, absorbs 0.4 by direct transitions. With only the radiative loss of a perfect absorber with that gap, a film's efficiency would be 0.9%. With so indirect a gap a real film also absorbs with a phonon's help, as silicon does, and could be far more efficient.", "Without the coupling, by the same functional and shift, absorption would reach 1 per μm at 4.00 eV, which is 0.80 eV above its band gap of 3.20 eV; the spread between polarisations would be 0.14 eV; the index at 589 nm would be 2.29; the Abbe number would be 19.8; a film's efficiency would be 0.0%.", "The remaining notes are on the crystal's structure and ground state.", "Without spin–orbit coupling, a wide gap in r²SCAN of an oxide of Bi is typically within about 10% of the measured edge of absorption."]}, "run_times": {"this_property": ["r²SCAN single point, 2 runs (10 atoms): 10 s (48 k-points) and 16 s (200 k-points) on 4 vCPUs (AMD EPYC).", "HSE06 single point with band energies (10 atoms, 48 k-points, bands at 4 k-points): 16 s on 16 vCPUs (AMD EPYC).", "r²SCAN+SOC single point with band energies (10 atoms, 48 k-points, with a search for the band edges over many further k-points): 23 s on 16 vCPUs (AMD EPYC).", "r²SCAN+SOC single point with independent-particle optics (10 atoms, 90 k-points, 5,760-point k-mesh for the optics, 170 bands): 12 min on 16 vCPUs (AMD EPYC).", "r²SCAN single point with independent-particle optics (10 atoms, 90 k-points, 5,760-point k-mesh for the optics, 85 bands): 1.9 min on 16 vCPUs (AMD EPYC).", "r²SCAN single point with independent-particle optics (10 atoms, 96 k-points, 48-point k-mesh for the optics, 85 bands, k·p interpolation between the k-points): 44 s on 4 vCPUs (AMD EPYC).", "Together these used 4.0 vCPU-hours."]}}